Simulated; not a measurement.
{"formula": "Tl5MnCl8", "space_group": "Cmmm", "property": "orbital make-up of the electronic states", "method": {"name": "r²SCAN+U+rVV10 (U = 1.7 eV on Mn), with Löwdin's projections of the states", "program": "our DFT code", "known_error": "In our tests on eleven compounds of Cr to Ni, VASP's U, which acts on other orbitals than our DFT code's, gave the d states 1 to 9 points more of the valence edge, in one made the lowest empty state another band's, and moved the d states' centre up by up to 0.4 eV and the anion's p down by up to 0.6 in the five where those were compared, while another choice of orbitals often changes a share by 10 to 60% of itself."}, "notes": ["Our DFT code projects the states on free atoms' orbitals, made orthogonal by Löwdin's method, and our own script averages over energy, so counts and shares are approximate.", "A shell's centre is the mean energy of the middle 80% of its filled states, over all its element's atoms, and its marks are the means around their 10% and 90% points. Its count includes its share of the bonds, so a formally empty shell has one too.", "Energies are from the valence-band top, and states are counted down to −12 eV, or −17 for Tl 6s, Tl 6p and Cl 3p. A shell may have gaps between its marks, so its centre is a mean and needn't be a level. Weight in a distant band can pull a mark far out, and the centre too.", "The U lowers the filled states of the shell that it acts on and raises the empty ones, so these figures depend on its size.", "The shares of the highest filled and the lowest empty state are means over any states that are degenerate with them. Those within 0.3 eV can differ, since a flatter band nearby can outweigh that state.", "The rest of the states lies in shells that aren't named, such as most elements' outer s, or in no orbital, as between the atoms. Most metals' empty p shells aren't projected on, so their neighbours' counts and shares take in part of that weight.", "These states are calculated without spin–orbit coupling, which would split Tl 6p.", "The remaining notes are on the crystal's structure and ground state.", "In our tests on five chlorides and bromides, the gap in r²SCAN with a U was up to 1.5 eV too narrow.", "r²SCAN+U+rVV10 can choose the wrong magnetic order, or give one to a crystal that really has none."], "caution": "The crystal's structure or ground state is in some doubt; see the notes after the results.", "structure": {"cell": {"a": 8.818, "b": 12.488, "c": 8.838}, "sites": [["Tl", "2a", 0, 0, 0], ["Tl", "8m", 0.25, 0.25, 0.2523], ["Mn", "2d", 0, 0, 0.5], ["Cl", "4i", 0, 0.2523, 0], ["Cl", "4j", 0, 0.21, 0.5], ["Cl", "8o", 0.1879, 0, 0.3152]], "relaxed_in": "r²SCAN+U+rVV10 (U = 1.7 eV on Mn)", "starting_structure": "a calculated one, made by putting other elements into a structure from the Materials Project or the Crystallography Open Database and relaxing it with the learned potential PET-OMat"}, "values": {"filled_shells": {"Tl 6s": {"electrons_per_atom": 1.9, "centre_eV": -3.47, "lower_mark_eV": -5.1, "upper_mark_eV": -0.6}, "Tl 6p": {"electrons_per_atom": 0.7, "centre_eV": null, "lower_mark_eV": null, "upper_mark_eV": -1.6}, "Mn 3d": {"electrons_per_atom": 5.0, "centre_eV": -4.4, "lower_mark_eV": -5.4, "upper_mark_eV": -2.1}, "Cl 3p": {"electrons_per_atom": 5.5, "centre_eV": -2.44, "lower_mark_eV": -4.4, "upper_mark_eV": -1.0}}, "shares_within_0.3_eV_of_the_valence_band_top_percent": {"Cl 3p": 60, "Tl 6s": 36, "Tl 6p": 2, "Mn 3d": 1, "the rest": 1}, "shares_within_0.3_eV_of_the_conduction_band_bottom_percent": {"Cl 3p": 55, "Mn 3d": 39, "Tl 6p": 3, "Tl 6s": 1, "the rest": 3}, "shares_of_the_highest_filled_state_percent": {"Cl 3p": 58, "Tl 6s": 38, "Mn 3d": 3, "the rest": 1}, "shares_of_the_lowest_empty_state_percent": {"Cl 3p": 54, "Mn 3d": 40, "Tl 6p": 4, "the rest": 3}}, "ground_state": {"method": "r²SCAN+U+rVV10", "program": "our DFT code", "energy_above_hull_meV_per_atom": 115, "magnetic_order": "antiferromagnetic", "kind_of_order_is_decided_in_this_method": false}, "notes_on_the_results": {"notes": ["Part of Tl 6p lies far down, among the s bands, which pull its lower mark down to −14.7 eV, and can pull its centre too, which comes out at −4.88 eV, so neither is given as a value.", "The remaining notes are on the crystal's structure and ground state.", "The magnetic order is undecided, since the lowest states are too close to rank with confidence.", "The electrons with a U may settle in several states, and this is the lowest that a search found in this cell.", "The ground state's band edges weren't searched for again with spin–orbit coupling, so its gap with that may be too wide."]}, "run_times": {"this_property": ["Our DFT code, r²SCAN+U+rVV10 single point with density of states (28 atoms, 48 k-points, 256-point k-mesh for the density of states, spin-polarised): 4.2 min on 16 vCPUs (Intel Xeon)."]}}